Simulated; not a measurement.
{"formula": "AlPo", "space_group": "P6_3/mmc", "property": "refractive index and optical absorption", "method": {"name": "r²SCAN+rVV10 by independent particles, moved to HSE06's gap, without excitons, local fields, phonons or spin–orbit coupling", "program": "dft", "known_error": "In our tests on 54 crystals with direct gaps over 1.2 eV, it missed the refractive index measured below the gap by 3% on average, while Abbe numbers were about a quarter too high, and absorption near the edge was often only half the measured."}, "notes": ["Local fields would lower the index and the absorption most for light polarised perpendicular to its layers. In our tests on four layered semiconductors, that index less the one within the layers was 0.2 to 0.6 too high, so a large birefringence may be half the real one, and a small one many times too small or of the wrong sign. If p, d or f levels of Po form a band edge, spin–orbit coupling mixes them, which can shrink the spread between polarisations.", "The onsets share the error of HSE06's gap. We have no test against measurement on compounds of Po or At, and in our tests on 56 of Tl, Pb or Bi, HSE06 without spin–orbit coupling missed the measured gap by 0.5 eV on average, and was usually too wide.", "The remaining notes are on the crystal's structure and ground state.", "Nearly all the compounds of Po from which the hull is built are copies of like elements' compounds, so a missing competing phase is likelier than usual.", "The ground state's two gaps alone don't show whether spin–orbit coupling has inverted the bands.", "Without spin–orbit coupling, the gap in r²SCAN+rVV10 of a compound of Pb, Bi or Po can be far wider than the real one, as it is in PbTe and Bi₂Te₃.", "With spin–orbit coupling a gap in r²SCAN+rVV10 is usually too narrow, unless the bands are inverted, so it needn't be nearer the real one than the gap without."], "caution": "Some of these results are doubtful; see the notes after them.", "structure": {"cell": {"a": 4.203, "c": 17.638}, "sites": [["Al", "4f", "1/3", "2/3", 0.1775], ["Po", "4f", "1/3", "2/3", 0.6014]], "relaxed_in": "r²SCAN+rVV10", "starting_structure": "a guess, made by putting other elements into another crystal's structure, with its cell estimated from like compounds, by learned potentials and a fit to DFT's volumes"}, "values": {"refractive_index_at_long_wavelengths": 3.01, "electronic_permittivity": 9.07, "refractive_index_at_589_nm": 3.5, "refractive_index_at_589_nm_by_polarisation": {"across c": 3.63, "along c": 3.23}, "birefringence_at_long_wavelengths": 0.184, "birefringence_at_589_nm": 0.398, "abbe_number": null, "onset_of_direct_absorption_at_1_per_μm_eV": 1.82, "onset_above_band_gap_eV": 0.69, "onset_of_direct_absorption_at_10_per_μm_eV": 2.62, "direct_absorption_at_589_nm_per_μm": 2.2, "efficiency_of_an_ideal_solar_cell_0.5_μm_thick_by_direct_absorption_percent": 21.2}, "ground_state": {"method": "r²SCAN+rVV10", "program": "dft", "energy_above_hull_meV_per_atom": 12, "magnetic_order": "none"}, "notes_on_the_results": {"notes": ["Every transition is moved up by 0.17 eV, which makes the least direct gap 1.13 eV, as in HSE06. That is also its band gap.", "The transition across r²SCAN+rVV10's least direct gap, at Γ, is allowed: its Kane energy 2|p|²/m is 3.17 eV, as a mean over polarisations (0.00 across c and 9.5 along c).", "Direct absorption that is under 1 per μm, but can still matter in a thick piece, begins at the least direct gap of 1.13 eV.", "Some polarisation reaches 1 per μm at 1.19 eV, and at 2.03 eV all of them do, a spread of 0.84 eV. By axis, it is first reached at 2.03 eV across c and 1.19 eV along c.", "Up to 8 eV, the mean ε₂, smoothed by 0.1 eV, has peaks of 22 at 4.1 eV and 12 at 5.6 eV.", "Light of 589 nm lies above the direct gap, so the index there is the real part of a complex one, which we haven't tested and which can change fast with the wavelength. The mean index rises by 0.5611 from 656 to 486 nm, for an Abbe number of 4.5, which doesn't count, since the crystal absorbs at or near those wavelengths.", "Sunlight (AM1.5G) offers 43.4 mA/cm² above the band gap of 1.13 eV, of which a film 500 nm thick on a mirror, with no reflection at its front, absorbs 28.0. With only the radiative loss of a perfect absorber with that gap, a film's efficiency would be 21.2%.", "Spin–orbit coupling, which is left out, narrows the least direct gap by 0.39 eV, and may move the onsets by as much. The absorption at 589 nm could then be much stronger. A solar cell's efficiency could be far from this one.", "Spin–orbit coupling may invert these bands, which would make this spectrum's edge false.", "The remaining notes are on the crystal's structure and ground state.", "Another structure of this formula, one built by analogy with a form of GaTe, in space group C2/m, lies 7 meV per atom below the crystal."]}, "run_times": {"this_property": ["HSE06 single point with band energies (8 atoms, 98 k-points, bands at 4 k-points): 48 s on 16 vCPUs (Intel Xeon).", "r²SCAN+rVV10 single point with independent-particle optics, 2 runs (8 atoms, 162 k-points): 12 s (1 k-point for the optics, 14 empty bands) and 1.9 min (47 empty bands, k·p interpolation between the k-points) on 4 vCPUs (AMD EPYC).", "Together these used 21 vCPU-minutes."]}}